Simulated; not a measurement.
{"formula": "Ra2MnCl6", "space_group": "P2_1/c", "property": "electric field gradients and quadrupole couplings", "method": {"name": "r²SCAN+U+rVV10 (U = 1.7 eV on Mn)", "program": "dft", "known_error": "In our tests on 74 crystals, none a known magnet or with a U, 83 quadrupole couplings lay typically 10% from the measured ones, but small ones can be far off, and in four salts with nearly degenerate d orbitals Fe's Mössbauer splittings were mostly 1.6 to 3 times too large."}, "notes": ["The gradients are for atoms at rest. Vzz is the tensor's principal value of largest size. A coupling is the size of eQVzz/h, for the isotope's tabulated quadrupole moment Q (Stone, IAEA, INDC(NDS)-0833, 2021). A site's number counts its element's sites in the structure's order.", "We haven't compared a gradient at Ra with measurement, so the known error doesn't cover it.", "The gradients are those of the magnetic state, whose order, uneven filling of the orbitals or slight distortion can give a site a gradient or an asymmetry that the structure's symmetry forbids. Where it makes a site's atoms differ, the largest is given. An NQR line leaves out the hyperfine field of that order, which would split it.", "The values leave out spin–orbit coupling.", "The remaining notes are on the crystal's structure and ground state.", "Nearly all the compounds of Ra from which the hull is built are copies of like elements' compounds, so a missing competing phase is likelier than usual.", "In our tests on five chlorides and bromides, the gap in r²SCAN with a U was up to 1.5 eV too narrow.", "r²SCAN+U+rVV10 can choose the wrong magnetic order, or give one to a crystal that really has none."], "caution": "Some of these results are doubtful; see the notes after them.", "structure": {"cell": {"a": 6.652, "b": 8.03, "c": 11.674, "beta": 122.73}, "sites": [["Ra", "4e", 0.2846, 0.097, 0.7405], ["Mn", "2a", 0, 0, 0], ["Cl", "4e", 0.175, 0.0166, 0.2513], ["Cl", "4e", 0.2091, 0.7141, 0.0433], ["Cl", "4e", 0.3567, 0.1655, 0.0387]], "relaxed_in": "r²SCAN+U+rVV10 (U = 1.7 eV on Mn)", "starting_structure": "a guess, made by putting other elements into another crystal's structure, with its cell estimated from like compounds, by learned potentials and a fit to DFT's volumes"}, "values": {"sites": {"Ra": {"Vzz_1e21_V_per_m2": 7.38, "asymmetry": 0.78}, "Mn": {"Vzz_1e21_V_per_m2": 2.05, "asymmetry": 0.62, "isotope": "55Mn", "quadrupole_coupling_size_MHz": 16.3, "highest_NQR_line_MHz": 4.61}, "Cl1": {"Vzz_1e21_V_per_m2": 3.07, "asymmetry": 0.74, "Vzz_axis": "towards a neighbouring Mn", "isotope": "35Cl", "quadrupole_coupling_size_MHz": 6.07, "highest_NQR_line_MHz": 3.3}, "Cl2": {"Vzz_1e21_V_per_m2": -5.06, "asymmetry": 0.84, "Vzz_axis": "at 74° to its shortest bond (to Mn)", "isotope": "35Cl", "quadrupole_coupling_size_MHz": 10.0, "highest_NQR_line_MHz": 5.55}, "Cl3": {"Vzz_1e21_V_per_m2": 2.87, "asymmetry": 0.88, "Vzz_axis": "towards a neighbouring Mn", "isotope": "35Cl", "quadrupole_coupling_size_MHz": 5.66, "highest_NQR_line_MHz": 3.17}}}, "ground_state": {"method": "r²SCAN+U+rVV10", "program": "dft", "energy_above_hull_meV_per_atom": 2, "magnetic_order": "antiferromagnetic"}, "notes_on_the_results": {"notes": ["By Löwdin's projections, Cl1's p orbital along the axis of Vzz holds 1.83 electrons, and the two across it 1.85 each on average; Cl2's p orbital along the axis of Vzz holds 1.89 electrons, and the two across it 1.82 each on average; Cl3's p orbital along the axis of Vzz holds 1.83 electrons, and the two across it 1.84 each on average. These counts move charge from anions to cations, so they compare only between sites with like neighbours, and to about 0.03 electron. In our tests an imbalance of under 0.2 electron followed the gradient poorly.", "Where the asymmetry is near 1, Vzz's sign and axis say little."]}, "run_times": {"this_property": ["r²SCAN+U+rVV10 single point with electric field gradients (18 atoms, 72 k-points, spin-polarised): 1.7 min on 16 vCPUs (Intel Xeon).", "r²SCAN+U+rVV10 single point (18 atoms, 72 k-points, spin-polarised): 2.0 min on 16 vCPUs (Intel Xeon).", "Together these used 58 vCPU-minutes."]}}